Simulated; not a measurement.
{"defect": "interstitial F", "place": "1.3 Å into the Si from interface 1, the (001) interface of Si₀.₇₅Ge₀.₂₅ under Si", "stack": "Si₀.₇₅Ge₀.₂₅ on Si(001)", "series": ["an interstitial at one place by the interface (at atom Si125) in a stack of Si₀.₇₅Ge₀.₂₅ on Si(001), by its element"], "model": "The clean cell has 240 atoms and is 12.2 × 12.2 Å in the plane. It repeats 17 Å of Si₀.₇₅Ge₀.₂₅ and 16 Å of Si, with no vacuum. The cell is a coherent (001) superlattice of 17 Å of Si₀.₇₅Ge₀.₂₅ and 16 Å of Si, with Si's r²SCAN lattice constant in the plane (a = 5.444 Å). The Si₀.₇₅Ge₀.₂₅ is compressed by 0.9%. The alloy is quasi-random, with nearly its mean composition in each plane, and its band edges are those of a small cell that was chosen to match larger random ones'. It was built from the ideal lattices, and r²SCAN relaxed its atoms and, with the alloy ordered, its period.", "method": "Plane-wave PAW DFT in our DFT code, with waves that fade out about a cutoff of 510 eV and end at 561, the one k-point (¼, ¼, ¼) and 0.01 eV of Gaussian smearing. The meta-GGA r²SCAN and the screened hybrid HSE06 each relaxed all the atoms, at a fixed lattice. The learned potential PET-MAD, which knows no charge, relaxed 72 starts near this site and proposed 24 forms. Rough neutral single points, and then the relaxed states' orbitals, suggested which charges could be stable with the Fermi level between about -0.3 and 1.1 eV on HSE06's scale below. No charge past ±4 was tried, nor past ±2 in a cell that differs from the clean one only by an O atom or an added H. r²SCAN relaxed the likeliest forms, and some that were built by rule, with the charge +1, 0 or −1. In each charge that it held, it also relaxed any new form among the lowest two that another learned potential found from those forms and 32 or more distortions. That search had two rounds, whose starts and forms are counted together, repeats included. The second had more and other distortions, and handed up to twice as many forms to r²SCAN. HSE06 relaxed the lowest of them and further starts, with the charge +1 or −1. Each charge's lowest state was then solved again, in every functional, with a free spin and a search for lower electronic states. A charge counts only if it stays at the defect. Its periodic images are removed by this study's own solution of Komsa and Pasquarello's model, with a Gaussian charge and a fitted dipole between layers of calculated permittivity, lined up at the far atoms. As a check, HSE06 relaxed each state again in a cell of twice the area, without that search. A layer's band edges are calculated apart, in the same functional on a k-mesh, and lined up by the potential at its inner atoms. They are the bulk material's, and lack a thin layer's confinement, though a monolayer's are those of the lone sheet. A crystal's have r²SCAN's shift from spin–orbit coupling, which nothing else has, and a glass's lie in the tails of its bands. No energy has vibrations or temperature.", "known_errors": "Against 10 measured levels of dangling bonds at Si and SiC under SiO₂, HSE06 was 0.58 eV off on average (28% of the gap). That failed our check, as it did no better between like cases than predicting no change. On Si its +1/0 levels were on average 0.31 eV too low (28%), and its 0/−1 levels 0.13 eV too high (12%). On SiC those of a C adatom over a second-layer C, which may not be the measured centre, were 2.01 eV too high (62%). Against 46 measured levels of main-group defects in bulk crystals, placed in the middle of such stacks' channels, HSE06 gave a value for 43, and was 0.13 eV off on average (7% of the gap). That missed our marks, but beat predicting no change between like cases. Against 24 measured levels of transition metals placed likewise, HSE06 was 0.18 eV off on average (13% of the gap). That passed our check. Against 7 measured valence offsets of heterojunctions, HSE06 was 0.12 eV off on average (23% of their size). That missed our marks, but beat predicting no change between like cases. HSE06's isotropic hyperfine couplings were a median of 22% from 9 measured ones. That missed our marks, but beat predicting no change between like cases. This stack's HSE06 barrier for holes from Si₀.₇₅Ge₀.₂₅ into Si, as a mean over its interfaces, is 0.04 eV (21%) over the median of 4 laboratories' measurements. A 4×4 k-mesh moved r²SCAN's formation energies of seven defects by up to 0.03 eV (about 1%) in a stack on Si that is 12 Å wide, and a Si vacancy's by 0.18 eV (about 5%) in one of 11 Å. The search for forms had one round unless the method says two, and it can miss a lower one, above all in a glass. After one round, a harder search put some charge over 0.1 eV lower in r²SCAN in 18 of 70 random defects, by 0.55 eV on average (19% of those formation energies) and up to 1.3. After two, a third round did so in 8 of 50 others, by 0.47 eV on average (23% of those formation energies) and up to 1.0. A state with fewer than two unpaired electrons had our DFT code's light search for lower electronic states, and its standard one lowered none of 180 such states. In 139 defects, VASP's r²SCAN levels on the same structures differed by 0.02 eV on average (0.8% of the first layer's HSE06 gap).", "conventions": "Edges, levels and orbitals count from each functional's own valence edge of Si₀.₇₅Ge₀.₂₅, where that layer comes nearest to the defect. A formation energy has the Fermi level there, and exchanges atoms with F₂ molecules. Atoms keep their numbers in the clean stack. The near atoms' places count from the defect's centre, with z across the layers. Each is at its periodic image nearest that, so a bond may cross the cell's edge. An IAO charge is an atom's charge in our DFT code's intrinsic atomic orbitals. A distortion includes any shift of whole layers against each other, which so small a cell can exaggerate.", "band_edges_eV": {"HSE06": {"Si₀.₇₅Ge₀.₂₅": {"valence": 0.0, "conduction": 0.91}, "Si": {"valence": -0.26, "conduction": 0.86}}, "HISS": {"Si₀.₇₅Ge₀.₂₅": {"valence": 0.0, "conduction": 1.17}, "Si": {"valence": -0.28, "conduction": 1.12}}, "TASK": {"Si₀.₇₅Ge₀.₂₅": {"valence": 0.0, "conduction": 0.83}, "Si": {"valence": -0.25, "conduction": 0.75}}, "r²SCAN": {"Si₀.₇₅Ge₀.₂₅": {"valence": 0.0, "conduction": 0.57}, "Si": {"valence": -0.24, "conduction": 0.52}}, "G₀W₀ from HSE06, in the bulk crystal, on HSE06's scale, with no like correction to the defect's levels": {"known_error": "G₀W₀'s edges aren't shown to be better than the hybrids'. It has no vertex terms or vibrations, its gap of Si is 1.41 eV, or 26% over the 1.12 measured at room temperature, and a start from r²SCAN made seven crystals' gaps 6 to 15% narrower.", "Si₀.₇₅Ge₀.₂₅": {"valence": -0.55, "conduction": 0.62}, "Si": {"valence": -0.81, "conduction": 0.6}}}, "lowest held charges as the Fermi level rises through the gap of Si₀.₇₅Ge₀.₂₅": {"HSE06": ["+1", "−1"], "HISS": ["+1", "−1"], "TASK": ["+1", "−1"], "r²SCAN": ["+1", "−1"]}, "charge_transition_levels": [{"charges": "+1/−1", "eV": {"HSE06": 0.56, "HISS": 0.79, "TASK": 0.5, "r²SCAN": 0.32}, "against Si₀.₇₅Ge₀.₂₅": {"in the gap": ["HSE06", "HISS", "TASK", "r²SCAN"]}, "in_HSE06": {"both_charges_can_be_the_lowest": true, "mass_weighted_distortion_angstrom_root_u": 11.6, "note": "The two charges differ in their bonds, so the distortion and any relaxation energy include that rebonding, which may have a barrier.", "from the edges of Si₀.₇₅Ge₀.₂₅, eV": {"over_valence": 0.56, "under_conduction": 0.35}, "from the edges of Si, eV": {"over_valence": 0.82, "under_conduction": 0.3}, "eV in a cell of twice the area": 0.56}}], "charge_states": [{"charge": "+1", "formation_energy_eV": {"HSE06": -2.11, "HISS": -2.47, "r²SCAN": -1.99}, "in_HSE06": {"net_spin_moment_mu_B": 0, "atoms": [{"atom": "F241", "bonds_angstrom": {"Si140": 1.752, "Si125": 1.753}, "bond_angles_degrees": [171.4], "iao_charge": -0.46}, {"atom": "Si125", "bonds_angstrom": {"F241": 1.753, "Si115": 2.325, "Si131": 2.326, "Si116": 2.332}, "bond_angles_degrees": [96.3, 97.8, 101.2, 117.2, 117.7, 118.7], "iao_charge": 0.46, "iao_charge_in_the_clean_stack": 0.0}, {"atom": "Si140", "bonds_angstrom": {"F241": 1.752, "Si150": 2.323, "Si130": 2.325, "Si145": 2.331}, "bond_angles_degrees": [95.7, 99.0, 102.1, 116.9, 117.8, 118.3], "iao_charge": 0.46, "iao_charge_in_the_clean_stack": 0.0}], "new_bonds_angstrom": {"Si125–F241": 1.75, "Si140–F241": 1.75}, "broken_bonds_angstrom": {"Si125–Si140": 3.5}, "largest_move_of_a_host_atom_angstrom": {"within 5 Å": 0.57, "beyond": 0.11}, "included_correction_for_periodic_images_eV": 0.06, "near_atoms_angstrom": {"F241": [0.0, 0.0, 0.0], "Si140": [0.48, -1.27, 1.11], "Si125": [-0.43, 1.44, -0.91], "Si130": [1.04, -2.81, -0.54], "Si115": [-2.22, 0.49, -2.05], "Si116": [1.58, 1.68, -2.07], "Si145": [-1.53, -1.54, 2.25], "Si131": [-0.93, 2.93, 0.8], "Si150": [2.25, -0.27, 2.24], "Ge120": [-0.87, -3.26, -1.92], "Ge105": [-1.5, -1.38, -3.36], "Si110": [2.11, -0.25, -3.31], "Si112": [2.78, -2.06, -1.94], "Si135": [-3.31, -2.05, 0.78], "Si128": [-3.93, -0.2, -0.58], "Si126": [3.36, 2.18, -0.59], "Si133": [3.98, 0.35, 0.77]}}, "change of HSE06's formation energy in a cell of twice the area, eV": 0.0, "higher_forms_without_the_electronic_search": {"r²SCAN": [{"eV_higher": 0.03, "net_spin_moment_mu_B": 0, "new_bonds_angstrom": {"Si116–F241": 1.76, "Si125–F241": 1.75}, "broken_bonds_angstrom": {"Si116–Si125": 3.48}}]}}, {"charge": "−1", "formation_energy_eV": {"HSE06": -0.99, "HISS": -0.9, "r²SCAN": -1.35}, "in_HSE06": {"net_spin_moment_mu_B": 0, "atoms": [{"atom": "F241", "bonds_angstrom": {}, "iao_charge": -0.67}], "largest_move_of_a_host_atom_angstrom": {"within 5 Å": 0.05, "beyond": 0.01}, "included_correction_for_periodic_images_eV": 0.05, "near_atoms_angstrom": {"Si125": [-0.26, 1.01, -0.57], "Si140": [0.32, -0.85, 0.78], "F241": [1.56, 1.61, 0.75], "Si115": [-2.1, 0.42, -1.92], "Si130": [0.97, -2.67, -0.55], "Si116": [1.54, 1.58, -2.0], "Si145": [-1.5, -1.46, 2.14], "Si150": [2.15, -0.21, 2.13], "Si131": [-0.91, 2.83, 0.79], "Ge120": [-0.87, -3.29, -1.94], "Ge105": [-1.51, -1.41, -3.35], "Si110": [2.13, -0.26, -3.33], "Si112": [2.77, -2.06, -1.95], "Si128": [-3.93, -0.23, -0.59], "Si135": [-3.33, -2.05, 0.78], "Si126": [3.33, 2.18, -0.56], "Si133": [4.01, 0.35, 0.78]}}, "change of HSE06's formation energy in a cell of twice the area, eV": 0.0, "higher_forms_without_the_electronic_search": {"r²SCAN": [{"eV_higher": 0.04, "net_spin_moment_mu_B": 0, "new_bonds_angstrom": {"Si131–F241": 1.93}}]}}], "charges_tried_and_not_held": {"r²SCAN": {"0": "an electron lay in the stack's own empty states, wholly or in part"}}, "agreement_of_the_functionals": {"formation_energies_of_one_sign": "2 of 2"}, "run_times": ["r²SCAN relaxation in our DFT code (240 atoms): 38 s on 16 vCPUs (AMD EPYC).", "search of the defect's forms with the learned potential PET-MAD, 2 runs (241 atoms): 219 to 296 s each on 16 vCPUs (Intel Xeon).", "r²SCAN single point with a search for lower states in our DFT code (240 atoms): 121 s on 16 vCPUs (AMD EPYC).", "r²SCAN rough single points on the proposed forms in our DFT code, 3 runs (241 atoms): 125 to 162 s each on 16 vCPUs (AMD EPYC 9755, Intel Xeon 6975P-C).", "r²SCAN relaxation in our DFT code, 19 runs (241 atoms): 9 to 27 s each on one H100.", "relaxations with a learned potential, and not DFT, 4 runs (241 atoms): 5 to 12 s each on one shared H100.", "r²SCAN single point with a search for lower states in our DFT code, 2 runs (241 atoms): 13 to 21 s each on one H100.", "HSE06 relaxation in our DFT code, 2 runs (240 to 480 atoms): 15 to 34 s each on one H200.", "HSE06 single point with a search for lower states in our DFT code (240 atoms): 36 s on one H200.", "HSE06 relaxation in our DFT code, 5 runs (241 to 481 atoms): 16 to 36 s each on one H100.", "HSE06 single point with a search for lower states in our DFT code, 2 runs (241 atoms): 37 to 41 s each on one H100.", "HISS single point with a search for lower states in our DFT code, 2 runs (241 atoms): 53 to 57 s each on one H100.", "HISS single point with a search for lower states in our DFT code (240 atoms): 59 s on one H200.", "TASK single point with a search for lower states in our DFT code, 2 runs (241 atoms): 14 s each on one H100.", "TASK single point with a search for lower states in our DFT code (240 atoms): 140 s on 16 vCPUs (AMD EPYC)."]}